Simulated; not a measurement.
{"formula": "LaRhC2", "space_group": "Amm2", "property": "orbital make-up of the electronic states", "method": {"name": "r²SCAN, with Löwdin's projections of the states", "program": "our DFT code", "known_error": "In our tests on 61 crystals, our DFT code and VASP agreed within 0.05 eV on a centre and 1 point on a share nine times in ten, but another choice of orbitals often changes a share by 10 to 60% of itself, and typically moves a centre by 0.1 eV, or by 0.3 for an early metal's d and 0.7 for a metal's p."}, "notes": ["Our DFT code projects the states on free atoms' orbitals, made orthogonal by Löwdin's method, and our own script averages over energy, so counts and shares are approximate.", "A shell's centre is the mean energy of the middle 80% of its filled states, over all its element's atoms, and its marks are the means around their 10% and 90% points. Its count includes its share of the bonds, so a formally empty shell has one too.", "Energies are from the Fermi level, and states are counted down to −12 eV, or −17 for La 5d and C 2p. A shell may have gaps between its marks, so its centre is a mean and needn't be a level. Weight in a distant band can pull a mark far out, and the centre too.", "Densities of states are of both spins, and are converged to about 5%, except beside narrow peaks and in dips. Those at the Fermi level are averaged over about 0.1 eV, so beside a steep edge they take in its tail.", "The rest of the states lies in shells that aren't named, such as most elements' outer s, or in no orbital, as between the atoms. Most metals' empty p shells aren't projected on, so their neighbours' counts and shares take in part of that weight.", "The d shell of La is wide enough to take in part of the neighbours' states, so its weight in the filled states and at the Fermi level can be too high.", "The f shell of La is empty in the free atom, so its count is mixed in from other states, and its weight in the filled states and at the Fermi level depends much on the projection."], "structure": {"cell": {"a": 3.827, "b": 4.717, "c": 6.672}, "sites": [["La", "2a", 0, 0, 0], ["Rh", "2b", 0.5, 0, 0.3766], ["C", "4e", 0.5, 0.142, 0.6837]], "relaxed_in": "r²SCAN", "starting_structure": "a calculated one from the Alexandria database"}, "values": {"filled_shells": {"La 5d": {"electrons_per_atom": 1.8, "centre_eV": -3.51, "lower_mark_eV": -8.8, "upper_mark_eV": -0.9}, "La 4f": {"electrons_per_atom": 0.2, "centre_eV": -2.18, "lower_mark_eV": -5.8, "upper_mark_eV": -0.5}, "Rh 4d": {"electrons_per_atom": 8.1, "centre_eV": -2.62, "lower_mark_eV": -5.8, "upper_mark_eV": -1.0}, "C 2p": {"electrons_per_atom": 3.1, "centre_eV": -4.93, "lower_mark_eV": -10.0, "upper_mark_eV": -1.5}}, "states_at_the_fermi_level_per_eV_per_atom": 0.15, "mean_states_per_eV_per_atom_in_ranges_from_the_fermi_level": {"−1.5 to 0 eV": 0.49, "−0.3 to 0 eV": 0.14, "0 to 0.3 eV": 0.13, "0 to 1.5 eV": 0.3}, "shares_at_the_fermi_level_percent": {"Rh 4d": 33, "C 2p": 26, "La 5d": 23, "La 4f": 7, "the rest": 11}, "states_at_the_fermi_level_per_eV_per_atom_of_its_element": {"La 5d": 0.14, "La 4f": 0.041, "Rh 4d": 0.2, "C 2p": 0.077}}, "ground_state": {"method": "r²SCAN", "program": "our DFT code", "energy_above_hull_meV_per_atom": 22, "magnetic_order": "none"}, "notes_on_the_results": {"notes": ["Within 1.5 eV of the Fermi level the density of states, per eV and atom and averaged over about 0.1 eV, is highest (0.97) at the lower end of that range. Within 1.5 eV of the Fermi level it is lowest (0.13) at +0.15 eV.", "The remaining notes are on the crystal's structure and ground state.", "The crystal lies 22 meV per atom above another structure of this formula, one from the Materials Project in space group P4_1."]}, "run_times": {"this_property": ["Our DFT code, r²SCAN single point with density of states (4 atoms, 9×9×9 k-mesh, 17×17×17 k-mesh for the density of states): 49 s on 4 vCPUs (AMD EPYC)."]}}